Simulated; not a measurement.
{"formula": "SmCu3Fe4O12", "space_group": "Im-3", "property": "magnetic ground state among collinear orders", "method": {"name": "r²SCAN+U (U = 2.5 eV on Fe)", "program": "our DFT code", "known_error": "On oxides and halides with a U in our tests, it told rightly whether a magnet has a net moment or is an antiferromagnet in 158 of 184, missed measured ordered moments by 0.3 μB on average, and gave an order to 10 of 11 that really have none. Its competing phases and elements may have used one too. Put on one zero, their energies agreed within 0.13 meV per atom in nine of ten, but about one magnetic run in fifty ended in another state."}, "notes": ["The moments are spins alone, and a site's is that within a sphere whose radius is about 0.4 of its atom's shortest bond.", "The measured crystal that matches it was made under high pressure, and may be only metastable at normal pressure.", "Sm is calculated as trivalent, with its 4f electrons held in the core, so their moment and levels are left out. Its PAW file is pslibrary's, regenerated with an added f projector that was set by agreement with VASP.", "r²SCAN binds monovalent Cu in oxides too weakly against divalent Cu and the metal, by about 0.1 eV for each Cu atom in our test against measurement. So it makes Cu₂O unstable against CuO and Cu, though the real one is stable. Sm's empty 4f level may really lie below the conduction band, and narrow the gap.", "In our tests on oxides, the gap in r²SCAN with a U missed measured ones by 0.5 eV on average, and was about as often too wide as too narrow."], "caution": "Some of these results are doubtful; see the notes after them.", "structure": {"cell": {"a": 7.385}, "sites": [["Sm", "2a", 0, 0, 0], ["Cu", "6b", 0, 0.5, 0.5], ["Fe", "8c", 0.25, 0.25, 0.25], ["O", "24g", 0, 0.1656, 0.31]], "relaxed_in": "r²SCAN+U (U = 2.5 eV on Fe)", "starting_structure": "a measured one from the Crystallography Open Database"}, "values": {"magnetic_order_without_4f_moments": "antiferromagnetic", "kind_of_order_is_decided_in_this_method": true, "net_moment_without_4f_moments_μB_per_formula_unit": 0.0, "site_moments_without_4f_moments_μB": {"Fe": [3.91, -3.91]}, "list_of_orders": [{"order": "the ground state's order (spins opposed in all of the Fe–Fe pairs at 3.70 Å and none at 5.23 Å)", "energy_meV_per_magnetic_atom": -195}, {"order": "spins opposed in 2/3 of the Fe–Fe pairs at 3.70 Å and 2/3 at 5.23 Å", "energy_meV_per_magnetic_atom": -139}, {"order": "spins opposed in 1/3 of the Fe–Fe pairs at 3.70 Å and half at 5.23 Å", "energy_meV_per_magnetic_atom": -75}, {"order": "spins opposed in 1/3 of the Fe–Fe pairs at 3.70 Å and 2/3 at 5.23 Å", "energy_meV_per_magnetic_atom": -73}, {"order": "parallel spins", "energy_meV_per_magnetic_atom": 0}]}, "ground_state": {"method": "r²SCAN+U", "program": "our DFT code", "energy_above_hull_meV_per_atom": 6}, "notes_on_the_results": {"notes": ["By their coarse meshes of k-points, the list's energies can be several meV off.", "Spins are opposed in all of the Fe–Fe pairs at 3.69 Å and in none at 5.22 Å. The spins form alternating (111) layers, 2.1 Å apart.", "This is the lowest state found from nine collinear starts. The list's distances and energies, per Fe, are from rougher runs with fewer k-points, on the structure relaxed from parallel spins. With the two compared states relaxed and with the full k-points, this state lies 196 meV per Fe below parallel spins. The list leaves out the state without moments, which lies at +1974. In the list, the states at −73 and 0 are metals."]}}